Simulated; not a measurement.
{"material": "amorphous Zn₆₀Sn₂₃In₁₇ oxide", "family": "amorphous oxide semiconductors", "design": {"base": "Zn", "second": "In", "second_percent": 17, "third": "Sn", "third_percent": 23, "fourth": null, "fourth_percent": 0}, "nominal_atomic_percent": {"In": 7.34, "O": 56.8, "Sn": 9.94, "Zn": 25.92}, "method": "One cell of this glass, which learned potentials quenched from the melt and DFT then relaxed. One cell's values scatter about the glass's. Springs kept the hot anions from pairing. So fast a quench leaves more disorder than a real glass has, and the composition may really crystallise or unmix. VASP then calculated the cells in r²SCAN+rVV10 at one k-point, without spin. A cell counts as relaxed if no force is over 0.15 eV/Å. A learned potential proposes how the ions follow a strain or a field, and directions in which it slides are pinned. That can leave one cell's modulus a fifth too high. The moduli are Voigt's averages, an upper bound. Neighbours are counted within 1.32 times the cation's usual distance to its three nearest anions, and their means are over the cations. The mean bond length averages each kind of bond's median. The formation energy is from the elements' crystals and molecules, whose runs had their own cutoff and k-meshes, with no correction. The electrons' responses are plain r²SCAN's. ε∞ is from our DFT code, by perturbation theory on a 3×3×3 mesh, with the cells as VASP had relaxed them. The ions' part of κ is VASP's, with Born charges from a finite field at one k-point. The spectrum is VASP's, of independent electrons on a 3×3×3 mesh, with the empty bands raised by HSE06's shift. Tauc's line is fitted where α is 30,000 to 200,000 per cm, and no gap is given where it ends well below the cells' lowest transitions. The index is at 633 nm, from our DFT code's ε∞, with that spectrum's dispersion.", "check_against_measurements": {"summary": "Against measurements on dense films and bulk glasses of oxides and oxynitrides, this method's mean error, and its root-mean-square error in a change, were: density 1% low and 5% (45 cases); Young's modulus 18% low and 21% (29 cases); index 1% high and 3% (34 cases); dielectric constant κ 3% low and 37% (76 cases); Tauc gap 13% low and 23% (31 cases, and 1 with no value). Over amorphous materials of all sorts, they were 1% high and 2% for 50 bond lengths, and 1% high and 13% for 53 coordination numbers. No formation energy or thermal conductivity was compared. Those cases had ε∞ from VASP's finite field at one k-point, so the index and κ with our DFT code's ε∞ haven't been compared with measurements.", "properties": {"density": {"bar": "met", "least_change_taken_as_resolved": "12%"}, "Young's modulus": {"bar": "missed, with an error in a change of 21% (23% among films), against a bar of 11% and 64% for predicting no change", "least_change_taken_as_resolved": "26%"}, "refractive index": {"bar": "missed, with an error in a change of 4.1% among films, against a bar of 3.5% and 19% for predicting no change", "least_change_taken_as_resolved": "7%"}, "dielectric constant κ": {"bar": "missed, with an error in a change of 37% (45% among films), against a bar of 15% and 90% for predicting no change", "least_change_taken_as_resolved": "57%"}, "mean bond length": {"bar": "missed, with an error in a change of 2.7% among films, against a bar of 2% and 22% for predicting no change", "least_change_taken_as_resolved": "4%"}, "mean coordination number": {"bar": "missed, with an error in a change of 13% (15% among films), against a bar of 10% and 69% for predicting no change", "least_change_taken_as_resolved": "17%"}}}, "atoms_in_the_cell": {"In": 8, "O": 58, "Sn": 10, "Zn": 26}, "density_g_per_cm3": 6.257, "youngs_modulus_gpa": 118.0, "mean_coordination": 4.886, "mean_bond_length_angstrom": 2.04, "formation_energy_ev_per_atom": -1.671, "static_dielectric_constant": 14.358, "refractive_index": 2.164, "bulk_modulus_gpa": 120.113, "shear_modulus_gpa": 44.153, "electronic_dielectric_constant": 4.397, "hse06_gap_between_levels_at_gamma_ev": 2.344, "failures": [], "structure_from_the_learned_potential": {"cubic_cell_side_angstrom": 10.808, "positions_angstrom": {"In": [[2.576, 5.453, 7.706], [1.509, 1.331, 1.872], [1.33, 9.906, 4.715], [6.608, 1.382, 6.628], [8.471, 7.009, 7.58], [2.966, 8.397, 10.122], [7.594, 9.898, 4.459], [9.901, 4.601, 2.781]], "O": [[0.472, 3.194, 1.998], [8.013, 5.213, 9.692], [6.928, 10.776, 8.208], [10.124, 7.248, 8.816], [4.718, 6.969, 9.817], [3.815, 9.945, 8.878], [4.523, 4.838, 7.334], [8.039, 8.728, 6.291], [6.973, 7.855, 8.834], [1.55, 1.218, 8.873], [4.1, 6.915, 3.586], [0.854, 8.976, 10.739], [3.136, 8.621, 1.344], [5.35, 3.886, 10.306], [2.386, 4.887, 9.672], [3.273, 1.592, 5.915], [0.201, 3.852, 4.626], [10.601, 0.906, 0.646], [5.686, 2.306, 4.858], [10.682, 8.839, 5.895], [8.494, 7.376, 0.604], [2.586, 2.461, 0.477], [7.825, 0.69, 2.831], [1.476, 6.412, 6.132], [5.68, 1.054, 0.176], [2.921, 1.818, 3.387], [9.301, 5.081, 7.02], [8.558, 0.617, 5.737], [3.159, 5.131, 1.477], [2.114, 9.979, 6.722], [0.754, 10.38, 2.738], [6.009, 5.146, 4.31], [0.124, 5.694, 1.13], [4.989, 7.904, 6.634], [5.508, 3.291, 2.194], [3.238, 4.497, 4.455], [8.244, 2.299, 9.848], [9.843, 10.138, 8.768], [9.858, 2.451, 7.4], [3.407, 9.724, 4.209], [1.125, 7.76, 3.584], [8.398, 3.585, 1.675], [6.982, 3.276, 7.38], [8.362, 10.179, 0.332], [6.928, 6.145, 6.509], [9.051, 9.01, 3.193], [6.405, 8.268, 3.623], [6.164, 5.975, 1.412], [5.858, 8.874, 0.981], [1.641, 3.685, 6.891], [0.657, 1.268, 5.056], [10.618, 3.803, 9.89], [5.812, 10.533, 5.553], [4.722, 1.628, 8.091], [8.987, 6.176, 3.865], [5.186, 10.721, 2.688], [8.434, 3.319, 4.464], [2.356, 7.518, 8.334]], "Sn": [[2.991, 0.687, 7.702], [4.404, 0.743, 4.375], [2.035, 2.891, 4.92], [1.467, 4.242, 0.539], [4.544, 8.734, 2.745], [8.639, 3.706, 8.475], [9.765, 2.211, 5.421], [6.714, 10.7, 1.34], [4.715, 5.066, 2.761], [6.576, 7.307, 10.716]], "Zn": [[5.806, 7.025, 5.054], [4.483, 2.501, 0.712], [2.338, 6.448, 4.338], [9.602, 2.571, 0.463], [7.868, 5.024, 5.25], [7.971, 7.39, 2.56], [9.644, 10.509, 1.978], [1.228, 8.596, 1.844], [4.986, 4.037, 5.581], [5.533, 6.489, 7.914], [0.173, 5.005, 6.204], [3.394, 8.662, 7.061], [5.38, 0.223, 9.347], [0.733, 2.871, 8.448], [9.736, 5.922, 10.431], [7.105, 2.636, 3.158], [9.66, 8.669, 10.215], [0.53, 10.777, 9.902], [10.122, 7.746, 4.321], [4.084, 5.311, 10.562], [0.65, 7.889, 7.433], [6.369, 9.17, 7.249], [6.992, 4.222, 0.508], [8.402, 0.452, 9.438], [9.423, 10.004, 6.917], [5.337, 3.432, 8.491]]}}, "structure_relaxed_by_dft": {"cubic_cell_side_angstrom": 10.79, "positions_angstrom": {"In": [[2.568, 5.451, 7.699], [1.506, 1.322, 1.867], [1.328, 9.884, 4.712], [6.603, 1.381, 6.611], [8.455, 7.003, 7.563], [2.964, 8.396, 10.111], [7.586, 9.885, 4.443], [9.881, 4.585, 2.79]], "O": [[0.473, 3.176, 2.008], [7.974, 5.216, 9.668], [6.933, 10.757, 8.179], [10.1, 7.229, 8.811], [4.708, 6.964, 9.796], [3.819, 9.93, 8.86], [4.506, 4.835, 7.317], [8.02, 8.704, 6.262], [6.971, 7.865, 8.819], [1.554, 1.221, 8.861], [4.093, 6.904, 3.572], [0.848, 8.951, 10.717], [3.123, 8.633, 1.344], [5.337, 3.874, 10.278], [2.373, 4.857, 9.653], [3.268, 1.588, 5.901], [0.213, 3.851, 4.613], [10.581, 0.904, 0.633], [5.682, 2.298, 4.845], [10.66, 8.827, 5.893], [8.482, 7.361, 0.606], [2.572, 2.443, 0.468], [7.822, 0.694, 2.822], [1.477, 6.411, 6.133], [5.668, 1.052, 0.176], [2.922, 1.814, 3.372], [9.288, 5.076, 7.011], [8.542, 0.615, 5.724], [3.148, 5.121, 1.468], [2.107, 9.966, 6.712], [0.762, 10.365, 2.737], [6.013, 5.135, 4.295], [0.122, 5.683, 1.148], [4.968, 7.881, 6.612], [5.497, 3.286, 2.178], [3.239, 4.488, 4.438], [8.205, 2.301, 9.835], [9.835, 10.122, 8.75], [9.845, 2.442, 7.394], [3.399, 9.709, 4.202], [1.119, 7.747, 3.589], [8.388, 3.585, 1.672], [6.982, 3.278, 7.355], [8.349, 10.159, 0.326], [6.909, 6.126, 6.515], [9.044, 8.997, 3.187], [6.396, 8.258, 3.613], [6.143, 5.963, 1.405], [5.848, 8.854, 0.976], [1.648, 3.679, 6.877], [0.66, 1.259, 5.04], [10.577, 3.81, 9.873], [5.798, 10.507, 5.547], [4.73, 1.627, 8.059], [8.969, 6.162, 3.867], [5.179, 10.703, 2.681], [8.432, 3.315, 4.449], [2.347, 7.506, 8.343]], "Sn": [[2.992, 0.689, 7.686], [4.397, 0.739, 4.364], [2.035, 2.885, 4.908], [1.464, 4.235, 0.55], [4.535, 8.719, 2.738], [8.629, 3.706, 8.467], [9.754, 2.204, 5.417], [6.704, 10.679, 1.334], [4.702, 5.056, 2.758], [6.568, 7.291, 10.693]], "Zn": [[5.811, 7.012, 5.044], [4.467, 2.493, 0.701], [2.339, 6.444, 4.345], [9.577, 2.555, 0.467], [7.85, 5.002, 5.259], [7.96, 7.373, 2.557], [9.642, 10.483, 1.97], [1.21, 8.571, 1.844], [4.994, 4.034, 5.577], [5.517, 6.482, 7.914], [0.173, 5.007, 6.186], [3.382, 8.642, 7.062], [5.389, 0.228, 9.321], [0.743, 2.88, 8.443], [9.719, 5.901, 10.419], [7.087, 2.631, 3.157], [9.625, 8.656, 10.2], [0.538, 10.754, 9.879], [10.098, 7.724, 4.333], [4.078, 5.301, 10.531], [0.644, 7.896, 7.447], [6.345, 9.154, 7.223], [6.969, 4.192, 0.513], [8.391, 0.455, 9.42], [9.401, 9.991, 6.905], [5.332, 3.435, 8.463]]}}, "run_times": ["r²SCAN response to a field in our DFT code, 4 runs (97 to 102 atoms): 26 to 35 s each on one H100."]}